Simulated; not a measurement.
{"series": "Ions by the loss of O from Ti(O)Hₙ, in the gas", "what_changes": "the number of H ligands, n", "about": "These values are gathered from the members' own records, and the series may have further members that aren't given here. A pair of members is compared in the methods that have both. The methods disagree on it if two put it in opposite orders, each by more than any stated margin, and it's otherwise too close to tell if one is within that margin. Signs are counted likewise. A percentage is null where the mean size is within the margin. Agreement between methods doesn't show that they're right.", "quantities": [{"quantity": "the threshold at 0 K of dissociative attachment, with the electron on what is lost, in eV", "methods_and_checks": ["A threshold is the least energy that an electron has to bring for the parts at rest, with no barrier or resonance calculated, and a negative one means that the step gives out energy. Single points in PySCF, in a triple-zeta basis with diffuse functions (quadruple zeta for CCSD(T)), on ωB97X-D3(BJ) structures, with a shared spin–orbit shift and, unless the value is vertical, zero-point energy. A member may never have been made. Each ion has the lowest form that any start reached. Other isomers weren't searched for, and may lie lower. Thresholds of attachment aren't checked against measurements."], "members": [{"member": "e⁻ + TiO → Ti + O⁻", "note": "The methods disagree on the spin of Ti: the quintet is lower in r²SCAN-D4, by up to 0.37 eV. The relaxed Ti is taken as the triplet in every method. ωB97M-V is 0.39 eV from CCSD(T) for this value, so the main value is unsure. Its own record has more doubts.", "ωB97M-V": 5.03, "PBE0-D3(BJ)": 5.55, "r²SCAN-D4": 6.17, "B2GP-PLYP-D3(BJ)": 5.48, "CCSD(T)": 5.43}, {"member": "e⁻ + Ti(O)H → TiH + O⁻", "note": "ωB97M-V is 0.43 eV from CCSD(T) for this value, so the main value is unsure. CCSD(T) is unsure, since its triples move it by 0.63 eV for this value.", "ωB97M-V": 5.43, "PBE0-D3(BJ)": 5.38, "r²SCAN-D4": 5.56, "B2GP-PLYP-D3(BJ)": 5.8, "CCSD(T)": 5.86}, {"member": "e⁻ + Ti(O)H2 → TiH2 + O⁻", "note": "ωB97M-V is 0.66 eV from CCSD(T) for this value, so the main value is unsure. CCSD(T) is unsure, since its triples move it by 0.84 eV for this value.", "ωB97M-V": 5.25, "PBE0-D3(BJ)": 5.35, "r²SCAN-D4": 5.71, "B2GP-PLYP-D3(BJ)": 5.84, "CCSD(T)": 5.91}], "agreement": {"margin": 0.05, "all methods": {"on_each_member's_sign": {"agree": 3, "disagree": 0}, "on_each_pair's_order": {"agree": 0, "disagree": 3}}, "PBE0-D3(BJ) against ωB97M-V": {"on_each_member's_sign": {"agree": 3, "disagree": 0}, "on_each_pair's_order": {"agree": 0, "disagree": 2, "too_close_to_tell": 1}, "mean_difference": 0.19, "mean_absolute_difference_as_percent_of_the_mean_size": 4.3, "mean_absolute_difference_in_changes_between_members_as_percent_of_their_mean_size": 142.5}, "r²SCAN-D4 against ωB97M-V": {"on_each_member's_sign": {"agree": 3, "disagree": 0}, "on_each_pair's_order": {"agree": 0, "disagree": 3}, "mean_difference": 0.577, "mean_absolute_difference_as_percent_of_the_mean_size": 11.0, "mean_absolute_difference_in_changes_between_members_as_percent_of_their_mean_size": 252.5}, "B2GP-PLYP-D3(BJ) against ωB97M-V": {"on_each_member's_sign": {"agree": 3, "disagree": 0}, "on_each_pair's_order": {"agree": 2, "disagree": 0, "too_close_to_tell": 1}, "mean_difference": 0.47, "mean_absolute_difference_as_percent_of_the_mean_size": 9.0, "mean_absolute_difference_in_changes_between_members_as_percent_of_their_mean_size": 55.0}, "CCSD(T) against ωB97M-V": {"on_each_member's_sign": {"agree": 3, "disagree": 0}, "on_each_pair's_order": {"agree": 2, "disagree": 0, "too_close_to_tell": 1}, "mean_difference": 0.497, "mean_absolute_difference_as_percent_of_the_mean_size": 9.5, "mean_absolute_difference_in_changes_between_members_as_percent_of_their_mean_size": 65.0}}}, {"quantity": "the threshold at 0 K of dissociative ionisation, in eV", "methods_and_checks": ["A threshold is the least energy that an electron has to bring for the parts at rest, with no barrier or resonance calculated, and a negative one means that the step gives out energy. Single points in PySCF, in a triple-zeta basis with diffuse functions (quadruple zeta for CCSD(T)), on ωB97X-D3(BJ) structures, with a shared spin–orbit shift and, unless the value is vertical, zero-point energy. A member may never have been made. Each ion has the lowest form that any start reached. Other isomers weren't searched for, and may lie lower. The check that follows covers only the members that are marked as within it. On 16 measured thresholds of dissociative ionisation (of halomethanes, three hydrides and three carbonyls), ωB97M-V is off by a mean of 0.25 eV (2.1%), which passes the limit of 3% that was set beforehand, as do its trends."], "members": [{"member": "e⁻ + TiO → Ti⁺ + O + 2 e⁻", "note": "ωB97M-V is 0.80 eV from CCSD(T) for this value, so the main value is unsure. CCSD(T) is unsure, since its triples move it by 0.90 eV for this value.", "ωB97M-V": 13.1, "PBE0-D3(BJ)": 13.34, "r²SCAN-D4": 13.77, "B2GP-PLYP-D3(BJ)": 13.67, "CCSD(T)": 13.9}, {"member": "e⁻ + Ti(O)H → TiH⁺ + O + 2 e⁻", "note": "ωB97M-V is 0.42 eV from CCSD(T) for this value, so the main value is unsure. CCSD(T) is unsure, since its triples move it by 0.85 eV for this value.", "ωB97M-V": 13.4, "PBE0-D3(BJ)": 13.45, "r²SCAN-D4": 13.89, "B2GP-PLYP-D3(BJ)": 13.7, "CCSD(T)": 13.82}, {"member": "e⁻ + Ti(O)H2 → TiH2⁺ (rearranged) + O + 2 e⁻", "note": "TiH2⁺ has 1 new H–H contact at a bonding distance (0.77 Å). So this value isn't comparable with an intact ion's. ωB97M-V is 0.79 eV from CCSD(T) for this value, so the main value is unsure. CCSD(T) is unsure, since its triples move it by 1.13 eV for this value.", "ωB97M-V": 13.62, "PBE0-D3(BJ)": 13.57, "r²SCAN-D4": 14.1, "B2GP-PLYP-D3(BJ)": 14.04, "CCSD(T)": 14.41}], "agreement": {"margin": 0.05, "all methods": {"on_each_member's_sign": {"agree": 3, "disagree": 0}, "on_each_pair's_order": {"agree": 2, "disagree": 1}}, "PBE0-D3(BJ) against ωB97M-V": {"on_each_member's_sign": {"agree": 3, "disagree": 0}, "on_each_pair's_order": {"agree": 3, "disagree": 0}, "mean_difference": 0.08, "mean_absolute_difference_as_percent_of_the_mean_size": 0.8, "mean_absolute_difference_in_changes_between_members_as_percent_of_their_mean_size": 55.8}, "r²SCAN-D4 against ωB97M-V": {"on_each_member's_sign": {"agree": 3, "disagree": 0}, "on_each_pair's_order": {"agree": 3, "disagree": 0}, "mean_difference": 0.547, "mean_absolute_difference_as_percent_of_the_mean_size": 4.1, "mean_absolute_difference_in_changes_between_members_as_percent_of_their_mean_size": 36.5}, "B2GP-PLYP-D3(BJ) against ωB97M-V": {"on_each_member's_sign": {"agree": 3, "disagree": 0}, "on_each_pair's_order": {"agree": 2, "disagree": 0, "too_close_to_tell": 1}, "mean_difference": 0.43, "mean_absolute_difference_as_percent_of_the_mean_size": 3.2, "mean_absolute_difference_in_changes_between_members_as_percent_of_their_mean_size": 51.9}, "CCSD(T) against ωB97M-V": {"on_each_member's_sign": {"agree": 3, "disagree": 0}, "on_each_pair's_order": {"agree": 2, "disagree": 1}, "mean_difference": 0.67, "mean_absolute_difference_as_percent_of_the_mean_size": 5.0, "mean_absolute_difference_in_changes_between_members_as_percent_of_their_mean_size": 73.1}}}, {"quantity": "the threshold at 0 K of dissociative attachment, with the electron on what remains, in eV", "methods_and_checks": ["A threshold is the least energy that an electron has to bring for the parts at rest, with no barrier or resonance calculated, and a negative one means that the step gives out energy. Single points in PySCF, in a triple-zeta basis with diffuse functions (quadruple zeta for CCSD(T)), on ωB97X-D3(BJ) structures, with a shared spin–orbit shift and, unless the value is vertical, zero-point energy. A member may never have been made. Each ion has the lowest form that any start reached. Other isomers weren't searched for, and may lie lower. Thresholds of attachment aren't checked against measurements."], "members": [{"member": "e⁻ + TiO → Ti⁻ + O", "note": "ωB97M-V is 0.47 eV from CCSD(T) for this value, so the main value is unsure. CCSD(T) is unsure, since its triples move it by 0.63 eV for this value.", "ωB97M-V": 6.45, "PBE0-D3(BJ)": 6.53, "r²SCAN-D4": 6.83, "B2GP-PLYP-D3(BJ)": 6.97, "CCSD(T)": 6.92}, {"member": "e⁻ + Ti(O)H → TiH⁻ + O", "note": "CCSD(T) is unsure, since its triples move it by 0.69 eV for this value.", "ωB97M-V": 6.23, "PBE0-D3(BJ)": 6.18, "r²SCAN-D4": 6.5, "B2GP-PLYP-D3(BJ)": 6.54, "CCSD(T)": 6.43}, {"member": "e⁻ + Ti(O)H2 → TiH2⁻ + O", "note": "ωB97M-V is 0.53 eV from CCSD(T) for this value, so the main value is unsure. CCSD(T) is unsure, since its triples move it by 1.00 eV for this value. Its own record has more doubts.", "ωB97M-V": 6.18, "PBE0-D3(BJ)": 6.06, "r²SCAN-D4": 6.52, "B2GP-PLYP-D3(BJ)": 6.71, "CCSD(T)": 6.71}], "agreement": {"margin": 0.05, "all methods": {"on_each_member's_sign": {"agree": 3, "disagree": 0}, "on_each_pair's_order": {"agree": 2, "disagree": 1}}, "PBE0-D3(BJ) against ωB97M-V": {"on_each_member's_sign": {"agree": 3, "disagree": 0}, "on_each_pair's_order": {"agree": 2, "disagree": 0, "too_close_to_tell": 1}, "mean_difference": -0.03, "mean_absolute_difference_as_percent_of_the_mean_size": 1.3, "mean_absolute_difference_in_changes_between_members_as_percent_of_their_mean_size": 74.1}, "r²SCAN-D4 against ωB97M-V": {"on_each_member's_sign": {"agree": 3, "disagree": 0}, "on_each_pair's_order": {"agree": 2, "disagree": 0, "too_close_to_tell": 1}, "mean_difference": 0.33, "mean_absolute_difference_as_percent_of_the_mean_size": 5.2, "mean_absolute_difference_in_changes_between_members_as_percent_of_their_mean_size": 40.7}, "B2GP-PLYP-D3(BJ) against ωB97M-V": {"on_each_member's_sign": {"agree": 3, "disagree": 0}, "on_each_pair's_order": {"agree": 2, "disagree": 0, "too_close_to_tell": 1}, "mean_difference": 0.453, "mean_absolute_difference_as_percent_of_the_mean_size": 7.2, "mean_absolute_difference_in_changes_between_members_as_percent_of_their_mean_size": 81.5}, "CCSD(T) against ωB97M-V": {"on_each_member's_sign": {"agree": 3, "disagree": 0}, "on_each_pair's_order": {"agree": 2, "disagree": 0, "too_close_to_tell": 1}, "mean_difference": 0.4, "mean_absolute_difference_as_percent_of_the_mean_size": 6.4, "mean_absolute_difference_in_changes_between_members_as_percent_of_their_mean_size": 122.2}}}]}